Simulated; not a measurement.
{"formula": "CuFeSe2", "space_group": "P-42m", "property": "the gap and the moments in a hybrid functional", "method": {"name": "a hybrid functional, starting from the crystal as relaxed in r²SCAN", "program": "dft", "settings": {"hybrid": "B3LYP"}, "run_in": "B3LYP", "as_run": ["The DFT code calculated the crystal as relaxed in r²SCAN, with no atom moved and in its magnetic order, in B3LYP, which has 20% exact exchange at every range, with parameters fitted to molecules."], "in_general": "Bands and any moments are made self-consistent in the hybrid from the ground state's magnetic order, with atoms held and without spin–orbit coupling. The less a crystal screens, the more exact exchange it needs. In our tests against 125 nonmagnetic solids' measured gaps, HSE06 was mostly nearer where PBE0 gave under 5 eV, which averaged 0.5 too wide. PBE0 was nearer above. Beyond 6.5 eV both fell short. The DFT code gives the levels and the moments, and our own scripts find the band edges among them.", "caveats": ["X-rays barely tell Cu from Fe. Here Fe is on two sites in equal numbers, as Mössbauer spectra show. The structure was published in P-42c, but lies within 0.1 Å of one in P-42m with half the cell."]}, "notes": ["The DFT code calculated the crystal as relaxed in r²SCAN, with no atom moved and in its magnetic order, in B3LYP, which has 20% exact exchange at every range, with parameters fitted to molecules."], "values": {"band_gap_by_B3LYP_in_eV": 1.82}, "structure": {"cell": {"a": 5.54, "c": 5.595}, "sites": [["Cu", "2e", 0.5, 0, 0], ["Fe", "1a", 0, 0, 0], ["Fe", "1c", 0, 0, 0.5], ["Se", "4n", 0.2474, 0.2474, 0.2536]], "relaxed_in": "r²SCAN", "starting_structure": "a guess, made by exchanging Cu and Fe in an entry of the Crystallography Open Database"}, "notes_on_the_results": {"notes": ["Band gap (B3LYP): 1.82 eV, indirect. The least direct gap is 1.89 eV. That is in the zone of the magnetic cell, which is twice as large as the crystal's primitive cell and folds its bands. r²SCAN's own gap is 0.58 eV, and its least direct gap is 0.86 eV.", "Moments in B3LYP: Fe2 3.46 (3.29 before), Fe1 3.36 (3.18 before) μB, with a net moment of 0.00 μB per formula unit."]}, "run_times": {"this_calculation": ["B3LYP single point (16 atoms, 24 k-points, spin-polarised): 87 s on 16 vCPUs (Intel Xeon).", "B3LYP single point with band energies (16 atoms, 24 k-points, bands at 8 k-points, spin-polarised): 2.0 min on 16 vCPUs (AMD EPYC).", "Together these used 55 vCPU-minutes."]}}